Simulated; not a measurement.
{"formula": "Ra3MnTa2O9", "space_group": "P-3m1", "property": "magnetocrystalline anisotropy and orbital moments", "method": {"name": "r²SCAN with spin–orbit coupling, in the projected form, by second variation", "program": "dft", "known_error": "On insulators with first-row d³ or high-spin d⁵ ions in our tests, it missed the measured anisotropy by up to 0.35 meV per magnetic atom. On eight of those in the DFT code, second variation missed by up to 0.13 meV, which was half of that crystal's measured value, and gave the wrong sign for one with a tiny anisotropy. r²SCAN has no unique form for spins that can tilt. On 60 random magnets with small cells, in the DFT code but with older PAW data and coarser k-meshes, the spin–orbit part in its multicollinear form, which we trust less, differed from the projected form's by a median of 21%, and had the other sign for 6. In the projected form, second variation came within 10% of self-consistent runs for 56 of the 58 of those that had both."}, "notes": ["These values belong to the calculated collinear order, which may well not be the real one, and another order would have others.", "Spin–orbit coupling is added to the collinear state by second variation. In r²SCAN the spin moments within atomic spheres are Mn ±4.27 μB. This calculation leaves out the U, so its moments and gap differ from the ground state's. Without spin–orbit coupling, and on a rough k-mesh, the gap is about 2.5 eV.", "The anisotropy is for 0 K, and includes the dipolar energy. We haven't tested the orbital moments against measurements.", "The remaining notes are on the crystal's structure and ground state.", "Nearly all the compounds of Ra from which the hull is built are copies of like elements' compounds, so a missing competing phase is likelier than usual.", "In our tests on oxides of divalent Mn or Ni, the gap in r²SCAN with a U was mostly too narrow, by up to 1.8 eV.", "r²SCAN+U can choose the wrong magnetic order, or give one to a crystal that really has none."], "caution": "Some of these results are doubtful; see the notes after them.", "values": {"anisotropy_constant_MJ_per_m3": 0.002, "anisotropy_energy_meV_per_magnetic_atom": 0.0027, "easy_axis": "a", "hard_axis": "[0.50 1 0.15]", "direction_is_clear_of_the_known_error": false, "orbital_moments_μB": {"spins along a": {"Mn": 0.004}, "spins along [−0.15 −0.31 1]": {"Mn": 0.003}}}, "structure": {"cell": {"a": 5.902, "c": 7.262}, "sites": [["Ra", "1a", 0, 0, 0], ["Ra", "2d", "1/3", "2/3", 0.337], ["Mn", "1b", 0, 0, 0.5], ["Ta", "2d", "1/3", "2/3", 0.828], ["O", "3e", 0.5, 0, 0], ["O", "6i", 0.1757, 0.8243, 0.6817]], "relaxed_in": "r²SCAN+U (U = 1.7 eV on Mn)", "starting_structure": "a guess, made by putting other elements into another crystal's structure, with its cell estimated from like compounds, by learned potentials and a fit to DFT's volumes"}, "ground_state": {"method": "r²SCAN+U", "program": "dft", "energy_above_hull_meV_per_atom": 0, "magnetic_order": "antiferromagnetic"}, "notes_on_the_results": {"notes": ["In the calculated order, spins are opposed in 2/3 of the Mn–Mn pairs at 5.90 Å and in none at 7.26 Å. The real crystal's pattern can be another.", "The easiest direction comes out as a. Spins along [−0.15 −0.31 1] cost 0.0027 meV per magnetic atom more, and along [0.50 1 0.15], the hardest, 0.0485. The barrier between the first two is K = 0.0020 MJ/m³. K is less than semilocal functionals usually miss by in an insulator, so which direction is easier isn't settled. The order has less symmetry than the crystal, and this is for the domain whose spins are reversed by the shortest step along [110] and kept by that along a.", "In meV per magnetic atom, the energy along [−0.15 −0.31 1] less that along a is made of −0.0008 from spin–orbit coupling in second variation and +0.0035 from the dipolar fields between the atoms (without a sample's shape). Half the change in each element's spin–orbit energy is Ra −0.0046, Mn −0.0051, Ta +0.0090, O +0.0000. That splits what two elements cause together equally between them, and would add up to the first part if second order were exact.", "Orbital moments are means over a site's atoms, projected on orthogonalised (Löwdin) atomic orbitals, in second variation, and positive where parallel to the atom's spin.", "The elements' parts nearly cancel, so second variation may be far off a self-consistent result.", "The dipolar part is summed over the spin density of the run without spin–orbit coupling. It leaves out each atom's field on itself, taking an atom to be all the points that lie nearest to it. With touching spheres as the atoms, it would be +0.0053 meV per magnetic atom, in place of +0.0035.", "In its projected form, r²SCAN sees the spin density only along the direction that is being tested, so a tilt of the spins away from that direction has no exchange field.", "The finest k-mesh has 192 points, with a smearing of 0.05 eV. The directions are compared by their free energies at that smearing. The PAW data and the cutoff, of 594 eV, are the defaults of the DFT code."]}, "run_times": {"this_property": ["r²SCAN single point (30 atoms, 24 k-points, spin-polarised): 22 s on 8 vCPUs (Intel Xeon).", "NumPy and SciPy, dipolar sum over the spin density: 18 s on 8 vCPUs (Intel Xeon).", "r²SCAN single point with force-theorem magnetic anisotropy, continued from the converged state, 2 runs (30 atoms, 24 k-points, spin-polarised): 62 s and 3.3 min (192-point k-mesh for the non-self-consistent bands) on 8 vCPUs (Intel Xeon).", "Together these used 40 vCPU-minutes."]}}